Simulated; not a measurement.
{"material": "amorphous Sb₅S₇₃Te₂₂", "family": "infrared chalcogenide glasses", "design": {"base": "S", "second": "Sb", "second_percent": 5, "third": "Te", "third_percent": 22, "fourth": null, "fourth_percent": 0}, "nominal_atomic_percent": {"S": 73.0, "Sb": 5.0, "Te": 22.0}, "method": "One cell of this glass. A learned potential (a NEP) made a melt of about 100 atoms at 1400 K. The DFT code then cooled it on r²SCAN+rVV10's own forces, from 1200 to 300 K at 14 K/ps under 0.3 GPa, at Γ, with large-core PAW datasets, a cutoff of 300 eV, a smearing of 0.15 eV, steps of 7 fs and a loose convergence of the electrons. It then relaxed the atoms and the volume at 0 K, with its usual datasets. One cell's values scatter about the glass's. The load was chosen to bring six trial glasses near their measured densities when a learned potential cooled them. So fast a quench leaves more disorder than a real glass has, and the composition may really crystallise or unmix. The DFT code calculated the cells in r²SCAN+rVV10 at Γ, without spin. A cell counts as relaxed if no force is over 0.15 eV/Å. A learned potential proposes how the ions follow a strain or a field, and directions in which it slides are pinned. That can leave one cell's modulus a fifth too high. The moduli are Voigt's averages, an upper bound. Neighbours are counted within 0.4 Å of the sum of their covalent radii but not across four-membered rings, and their means are over the atoms. The mean bond length averages each kind of bond's median. The formation energy is from the elements' crystals, in the same build and at the same cutoff but on their own k-meshes, with no correction. The electrons' responses are plain r²SCAN's. ε∞ and the Born charges are by perturbation theory, on a shifted 2×2×2 mesh. The spectrum is the DFT code's, of independent electrons on a 2×2×2 mesh, with the empty bands raised by HSE06's shift. Tauc's line is fitted where α is 100,000 to 400,000 per cm. The index is at 1550 nm, from that spectrum alone. The index leaves out the defects' absorption, below the Tauc gap or under 0.25 eV in r²SCAN. From that cut up to the foot of the range of Tauc's fit, or to 0.2 eV above the cut if that is higher, ε₂ is capped by a curve of Tauc's form, (1 − cut/E)², which is scaled to meet the spectrum there, so that ε₂ falls to zero with no step. That shape is a choice. The cut, and the share of ε₂ that the cap keeps, are the whole glass's. A nearly gapless cell's index can be a fifth from the others'. In plain r²SCAN this cell's gap is 1.09 eV at Γ, but 1.02 eV on the spectrum's mesh, so a gap at Γ overstates its band gap.", "check_against_measurements": "None of these values has been checked against measurements.", "atoms_in_the_cell": {"S": 74, "Sb": 6, "Te": 22}, "density_g_per_cm3": 3.253, "youngs_modulus_gpa": null, "mean_coordination": 2.118, "mean_bond_length_angstrom": 2.305, "formation_energy_ev_per_atom": 0.058, "static_dielectric_constant": 9.089, "refractive_index": 2.534, "tauc_gap_ev": 1.489, "bulk_modulus_gpa": null, "shear_modulus_gpa": null, "electronic_dielectric_constant": 6.577, "hse06_gap_between_levels_at_gamma_ev": 1.573, "failures": [], "structure_relaxed_by_dft": {"cubic_cell_side_angstrom": 14.449, "positions_angstrom": {"S": [[2.741, 6.068, 9.568], [9.437, 10.97, 4.759], [3.891, 12.245, 13.083], [13.003, 7.336, 6.669], [4.742, 6.086, 9.131], [13.472, 13.659, 9.592], [7.53, 8.739, 11.356], [12.014, 7.959, 13.447], [12.779, 9.165, 3.27], [3.484, 10.365, 8.376], [1.668, 14.169, 4.086], [12.638, 12.021, 6.49], [7.611, 5.105, 5.795], [10.94, 9.56, 2.174], [14.144, 10.662, 10.296], [6.993, 12.488, 14.132], [11.347, 4.673, 8.41], [0.008, 0.451, 5.013], [9.581, 13.651, 2.284], [2.227, 8.516, 12.149], [13.018, 4.197, 11.934], [0.041, 8.69, 6.992], [9.061, 2.511, 3.674], [14.2, 9.353, 1.873], [7.864, 7.994, 8.099], [3.675, 14.129, 13.764], [7.536, 2.401, 13.028], [12.435, 11.983, 0.33], [9.594, 9.226, 3.633], [0.237, 7.479, 1.056], [7.436, 6.381, 4.177], [1.605, 12.475, 1.387], [11.474, 13.659, 6.122], [1.664, 7.24, 4.469], [3.997, 2.582, 12.089], [5.667, 4.554, 6.249], [10.693, 2.266, 4.901], [6.955, 9.321, 9.506], [0.766, 4.091, 5.559], [1.781, 7.678, 6.465], [1.928, 11.752, 12.436], [9.014, 12.427, 13.649], [10.008, 5.737, 1.738], [6.217, 5.433, 12.362], [10.161, 0.042, 9.965], [4.612, 8.117, 3.392], [2.217, 2.962, 6.312], [4.572, 0.591, 6.233], [12.088, 3.492, 3.994], [1.486, 10.01, 13.397], [9.38, 9.645, 11.75], [6.884, 8.751, 0.384], [12.044, 0.872, 12.932], [0.885, 1.397, 10.934], [1.08, 12.288, 3.332], [9.142, 11.679, 11.744], [12.522, 9.404, 9.955], [9.796, 7.912, 8.539], [3.964, 0.623, 11.829], [2.667, 8.71, 3.408], [7.159, 1.926, 11.072], [2.026, 4.151, 9.383], [13.437, 2.04, 7.745], [4.084, 11.643, 9.859], [7.908, 4.997, 9.298], [12.913, 6.724, 0.325], [13.352, 12.317, 11.196], [9.672, 11.397, 8.339], [13.219, 0.43, 2.008], [4.518, 0.348, 2.665], [4.81, 6.254, 7.048], [7.84, 4.467, 13.13], [6.435, 0.023, 3.27], [4.269, 8.797, 12.173]], "Sb": [[10.934, 10.26, 6.602], [14.211, 13.695, 0.064], [4.485, 8.306, 0.159], [12.862, 1.511, 10.451], [11.957, 12.83, 2.574], [9.526, 13.727, 7.696]], "Te": [[0.769, 3.597, 3.072], [11.108, 5.692, 3.84], [6.685, 1.41, 5.249], [13.53, 5.554, 8.293], [12.96, 7.364, 11.171], [5.074, 0.77, 8.568], [6.718, 10.896, 1.464], [4.531, 5.479, 14.163], [1.066, 2.422, 0.158], [5.753, 9.379, 5.209], [4.785, 11.86, 5.031], [9.85, 5.834, 10.106], [3.401, 4.427, 2.964], [9.527, 1.436, 1.528], [2.478, 11.655, 6.62], [7.601, 5.276, 2.056], [4.49, 2.435, 1.387], [6.123, 12.788, 9.218], [9.153, 2.28, 9.763], [12.764, 2.933, 13.922], [0.938, 0.935, 7.239], [1.594, 3.51, 11.833]]}}, "notes_on_the_results": {"why_null": "Values of youngs_modulus_gpa, bulk_modulus_gpa and shear_modulus_gpa that aren't known to be sound are left out."}, "run_times": ["melt and quench on a learned NEP in LAMMPS, and an anneal on PET-MAD-S 1.6, of which only 4 hot melts are used here, 6 runs (98 to 102 atoms): 759 to 841 s each on 4 vCPUs (Intel Xeon).", "r²SCAN+rVV10 dynamics in the DFT code, for one of a quench's four stages, 16 runs (98 to 102 atoms): 254 to 476 s each on one H100.", "r²SCAN+rVV10 relaxation, 4 runs (98 to 102 atoms): 73 to 315 s each on 8 vCPUs (AMD EPYC).", "r²SCAN optical spectrum and HSE06 levels in the DFT code, 4 runs (98 to 102 atoms): 68 to 235 s each on 16 vCPUs (AMD EPYC, Intel Xeon).", "r²SCAN+rVV10 elastic constants in the DFT code, with the ions' moves proposed by the learned potential PET-MAD-S 1.6, 4 runs (98 to 102 atoms): 187 to 279 s each on 16 vCPUs (AMD EPYC, Intel Xeon).", "r²SCAN response to a field in the DFT code, 4 runs (98 to 102 atoms): 14 to 18 s each on one H100.", "r²SCAN+rVV10 force constants in the DFT code, along moves proposed by the learned potential PET-MAD-S 1.6, 4 runs (98 to 102 atoms): 103 to 168 s each on 16 vCPUs (AMD EPYC, Intel Xeon)."]}